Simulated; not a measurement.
{"formula": "MnRh", "space_group": "Cmmm", "property": "plasma frequency and Fermi velocity", "method": {"name": "r²SCAN", "program": "The DFT code and BoltzTraP2 26.3.1", "known_error": "In our tests on 28 metals, its plasma frequencies missed the measured ones by 13% in the median and were mostly too high, most of all in the magnets Fe and FeSn, at 1.7 and 2.6 times the measured."}, "notes": ["BoltzTraP2 interpolated the bands from 2717 irreducible k-points. The sums over the Fermi surface are at 300 K, without spin–orbit coupling. The plasma frequency is Drude's, unscreened. All electrons are taken to have one mean free path λ, which isn't calculated. Correlations that make electrons heavier are left out.", "These are the figures of the magnetic order that is given, and can change much with that order.", "The remaining notes are on the crystal's structure and ground state.", "r²SCAN can give a metal moments that are too large, or that the real one lacks, and can choose the wrong order.", "r²SCAN's large moments on Mn made several metals' volumes over 5% too large in our tests."], "values": {"plasma_frequency_eV": 3.99, "rms_fermi_velocity_1e5_m_per_s": 3.43, "resistivity_times_mean_free_path_1e-16_ohm_m2": 12.6, "lowest_plasma_frequency_eV": 2.98, "highest_plasma_frequency_eV": 4.49, "resistivity_times_mean_free_path_along_best_axis_1e-16_ohm_m2": 9.78, "resistivity_times_mean_free_path_along_worst_axis_1e-16_ohm_m2": 19.5, "spin_polarisation_of_current_percent": -17}, "structure": {"cell": {"a": 3.658, "b": 11.949, "c": 3.783}, "sites": [["Mn", "2a", 0, 0, 0], ["Mn", "4j", 0, 0.1626, 0.5], ["Rh", "2c", 0.5, 0, 0.5], ["Rh", "4i", 0, 0.3349, 0]], "relaxed_in": "r²SCAN", "starting_structure": "a calculated one from the Alexandria database"}, "ground_state": {"method": "r²SCAN", "program": "dft", "energy_above_hull_meV_per_atom": 39, "magnetic_order": "ferrimagnetic"}, "notes_on_the_results": {"notes": ["The plasma frequency is 4.49 eV along c, 4.33 along a and 2.98 along b, with a root mean square of 3.99.", "The resistivity times λ is 9.78 × 10⁻¹⁶ Ω m² along c, 11.9 along a and 19.5 along b, with a harmonic mean of 12.6.", "The mean plasma frequency is 2.57 eV for the majority spin and 3.05 eV for the minority spin, which add in squares. In these sums the two spins have 0.48 and 0.23 states per eV and atom, with root-mean-square velocities of 2.70 and 4.58 × 10⁵ m/s. With one relaxation time, the current's spin polarisation is 17%, in favour of the minority spin.", "The remaining notes are on the crystal's structure and ground state.", "The crystal lies 39 meV per atom above another structure of this formula, a measured one (COD 1522186) in space group Pm-3m."]}, "run_times": {"this_property": ["r²SCAN single point with band energies, 11 runs (6 atoms, 1,080 k-points, spin-polarised): from 12 s (bands at 680 k-points) to 66 s (bands at 505 k-points) on 16 vCPUs, summing to 4.5 min.", "BoltzTraP2, band interpolation and Boltzmann transport, 4 runs (6 atoms, 12 bands): from 8 s (168 irreducible k-points) to 45 s (2,717 irreducible k-points) on 4 vCPUs (Intel Xeon), summing to 73 s.", "Together these used 77 vCPU-minutes."]}}